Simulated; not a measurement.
{"formula": "Ba4BiP", "space_group": "P4/mmm", "property": "orbital make-up of the electronic states", "method": {"name": "r²SCAN+rVV10, with Löwdin's projections of the states", "program": "our DFT code", "known_error": "In our tests on 61 crystals, our DFT code and VASP agreed within 0.05 eV on a centre and 1 point on a share nine times in ten, but another choice of orbitals often changes a share by 10 to 60% of itself, and typically moves a centre by 0.1 eV, or by 0.3 for an early metal's d and 0.7 for a metal's p."}, "notes": ["Our DFT code projects the states on free atoms' orbitals, made orthogonal by Löwdin's method, and our own script averages over energy, so counts and shares are approximate.", "A shell's centre is the mean energy of the middle 80% of its filled states, over all its element's atoms, and its marks are the means around their 10% and 90% points. Its count includes its share of the bonds, so a formally empty shell has one too.", "Energies are from the Fermi level, and states are counted down to −17 eV. A shell may have gaps between its marks, so its centre is a mean and needn't be a level. Weight in a distant band can pull a mark far out, and the centre too.", "Densities of states are of both spins, and are converged to about 5%, except beside narrow peaks and in dips. Those at the Fermi level are averaged over about 0.1 eV, so beside a steep edge they take in its tail.", "The rest of the states lies in shells that aren't named, such as most elements' outer s, or in no orbital, as between the atoms. Most metals' empty p shells aren't projected on, so their neighbours' counts and shares take in part of that weight.", "The empty d shell of Ba is projected on for the shares, and not for the counts.", "The d shell of Ba is wide enough to take in part of the neighbours' states, so its weight at the Fermi level can be too high.", "These states are calculated without spin–orbit coupling, which would split Ba 5p and Bi 6p."], "values": {"filled_shells": {"Ba 5p": {"electrons_per_atom": 6.0, "centre_eV": -14.67, "lower_mark_eV": -15.1, "upper_mark_eV": -14.3}, "Bi 6s": {"electrons_per_atom": 1.8, "centre_eV": -10.63, "lower_mark_eV": -11.3, "upper_mark_eV": -10.6}, "Bi 6p": {"electrons_per_atom": 4.9, "centre_eV": -2.18, "lower_mark_eV": -2.9, "upper_mark_eV": -1.8}, "P 3p": {"electrons_per_atom": 4.9, "centre_eV": -2.48, "lower_mark_eV": -3.0, "upper_mark_eV": -1.9}}, "states_at_the_fermi_level_per_eV_per_atom": 0.49, "mean_states_per_eV_per_atom_in_ranges_from_the_fermi_level": {"−1.5 to 0 eV": 0.22, "−0.3 to 0 eV": 0.58, "0 to 0.3 eV": 0.57, "0 to 1.5 eV": 0.98}, "shares_at_the_fermi_level_percent": {"Ba 5d": 82, "Bi 6p": 3, "P 3p": 2, "Bi 6s": 1, "the rest": 12}, "states_at_the_fermi_level_per_eV_per_atom_of_its_element": {"Ba 5d": 0.6, "Bi 6s": 0.019, "Bi 6p": 0.083, "P 3p": 0.068}}, "structure": {"cell": {"a": 5.598, "c": 8.059}, "sites": [["Ba", "4i", 0, 0.5, 0.2759], ["Bi", "1a", 0, 0, 0], ["P", "1d", 0.5, 0.5, 0.5]], "relaxed_in": "r²SCAN+rVV10", "starting_structure": "a calculated one from the Alexandria database"}, "ground_state": {"method": "r²SCAN+rVV10", "program": "our DFT code", "energy_above_hull_meV_per_atom": 68, "magnetic_order": "none"}, "notes_on_the_results": {"notes": ["Within 1.5 eV of the Fermi level the density of states, per eV and atom and averaged over about 0.1 eV, is highest (1.56) at +1.15 eV. Unaveraged, it is under 0.002, as in a gap or a very light band, from about −1.57 to −0.77 eV."]}, "run_times": {"this_property": ["Our DFT code, r²SCAN+rVV10 single point with density of states, 2 runs (6 atoms, 245 k-points, 1,152-point k-mesh for the density of states): 21 to 26 s each on 16 vCPUs (Intel Xeon).", "Of these, the runs added for the analysis of the shells (methods run: r²SCAN+rVV10) used 6.9 vCPU-minutes.", "Of these, the runs added for the analysis of the Fermi level (methods run: r²SCAN+rVV10) used 5.6 vCPU-minutes.", "A calculation may also rest on runs that weren't added for it."]}}